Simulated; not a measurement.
{"formula": "Tl2CuPaSe4", "space_group": "P2/m", "property": "relaxed structure and formation energy", "method": {"name": "r²SCAN+rVV10", "program": "dft", "known_error": "On compounds of Pa to Cm in our tests, with or without rVV10, it missed over 50 measured formation enthalpies by 0.07 to 0.08 eV per atom and 147 volumes by 2.2% on average. Its competing phases and elements may have used any of our builds. Put on one zero, their energies agreed within 0.13 meV per atom in nine of ten, but about one magnetic run in fifty ended in another state."}, "notes": ["The values with spin–orbit coupling rest on a further run, with no atom moved. All the others leave it out. With Pa to Cm we haven't tested the coupling's effect on the formation energy against measurement, and it can differ much between functionals and between programs. The states at the Fermi level that it has with the coupling are averaged over about 0.1 eV.", "The hull is built from a list of measured and predicted phases of these elements, in the same method. Most of those were relaxed by a learned potential and then loosely by DFT, which in a few left the potential's cell as it was.", "In our tests the cohesive energies of 22 transition metals missed by 0.4 eV per atom on average, and a compound carries its elements' errors in proportion.", "In our tests the cohesive energies of Th to Cm missed by up to 1 eV per atom.", "Without spin–orbit coupling, which lowers free atoms of Tl, Pb, Bi and Po, the cohesive energy is too high.", "A label such as Tl1 counts that element's sites, in the structure's order.", "The formation energy is relative to hcp Tl, fcc Cu, tetragonal Pa and trigonal Se.", "Our list of phases has no other structure of this formula, so none was compared.", "Few compounds of Pa have been made, so a missing competing phase is likelier than usual.", "Protactinium has no stable isotope, so this crystal is radioactive.", "r²SCAN+rVV10 puts Cu's and Ag's filled d levels too high, so such a compound's gap is typically 0.6 to 1.1 eV too narrow, and can close.", "With spin–orbit coupling a gap in r²SCAN+rVV10 is usually too narrow, so it needn't be nearer the real one than the gap without."], "caution": "Some of these results are doubtful; see the notes after them.", "structure": {"cell": {"a": 6.371, "b": 4.196, "c": 8.175, "beta": 107.08}, "sites": [["Tl", "1a", 0, 0, 0], ["Tl", "1e", 0.5, 0.5, 0], ["Cu", "1f", 0, 0.5, 0.5], ["Pa", "1g", 0.5, 0, 0.5], ["Se", "2m", 0.242, 0, 0.7061], ["Se", "2n", 0.2457, 0.5, 0.3057]], "relaxed_in": "r²SCAN+rVV10", "before_relaxation": {"source": "a calculated one from the Alexandria database", "space_group": "P2/m", "cell": {"a": 6.447, "b": 4.27, "c": 8.272, "beta": 106.46}, "sites": [["Tl", "1a", 0, 0, 0], ["Tl", "1e", 0.5, 0.5, 0], ["Cu", "1f", 0, 0.5, 0.5], ["Pa", "1g", 0.5, 0, 0.5], ["Se", "2m", 0.2476, 0, 0.7092], ["Se", "2n", 0.2469, 0.5, 0.3121]]}}, "values": {"formation_energy_eV_per_atom": -0.824, "energy_above_hull_meV_per_atom": 72, "cohesive_energy_eV_per_atom": 4.14, "band_gap_eV": 0.16, "gap_is_direct": true, "least_direct_gap_eV": 0.16, "density_g_per_cm3": 8.1, "volume_Å3_per_atom": 26.11, "magnetic_order": "none", "formation_energy_with_spin_orbit_eV_per_atom": -0.798, "band_gap_with_spin_orbit_eV": 0.0, "states_at_fermi_level_with_spin_orbit_per_eV_per_atom": 0.07, "dimensions_of_bonding": 3, "is_polar": false, "nearest_neighbours_Å": {"Cu–Se": 2.54, "Pa–Se": 2.68, "Tl–Se": 3.21}, "neighbours": {"Tl1": "6 Se (2 at 3.21 and 4 at 3.29 Å)", "Tl2": "6 Se (4 at 3.25 and 2 at 3.35 Å)", "Cu": "6 Se (2 at 2.54 and 4 at 2.84 Å, the nearest two 180° apart) [CuSe₆ octahedron, uneven bonds, angles 85 to 95°]", "Pa": "6 Se (2 at 2.68 and 4 at 2.84 Å) [PaSe₆ octahedron, angles 85 to 95°]", "Se1": "1 Pa at 2.68 Å, 2 Cu at 2.84 Å and 3 Tl (1 at 3.21 and 2 at 3.25 Å)", "Se2": "1 Cu at 2.54 Å, 2 Pa at 2.84 Å and 3 Tl (2 at 3.29 and 1 at 3.35 Å)"}, "shortest_distances_of_other_pairs_Å": {"Tl–Tl": 3.81, "Cu–Pa": 3.81}, "lowest_mixture_of_other_formulas": [{"formula": "Tl3PaSe4", "space_group": "Cmmm", "share_of_atoms": 0.4, "formation_energy_eV_per_atom": -0.936, "structure_is_from": "Alexandria"}, {"formula": "TlCuPaSe3", "space_group": "Cmcm", "share_of_atoms": 0.3, "formation_energy_eV_per_atom": -1.048, "structure_is_by_analogy": true}, {"formula": "TlCuPaSe4", "space_group": "P2_1/m", "share_of_atoms": 0.175, "formation_energy_eV_per_atom": -0.956, "structure_is_from": "Alexandria"}, {"formula": "TlCu2Se2", "space_group": "I4/mmm", "share_of_atoms": 0.125, "formation_energy_eV_per_atom": -0.312, "structure_is_from": "the Materials Project"}], "energy_above_that_mixture_meV_per_atom": 72}, "notes_on_the_results": {"notes": ["DFT reaches this structure both by itself and after a learned potential has taken the relaxation's first steps. No distortion of lower symmetry was looked for, except any that an order of spins or orbitals brings, so the crystal may be unstable against one.", "With a gap as narrow as this crystal's, r²SCAN+rVV10 can put the wrong valley lowest, as it does in Ge.", "Through its 6 Se, Tl1 shares edges with 6 Tl, 4 Cu and 2 Pa, and corners with 6 Pa. Through its 6 Se, Tl2 shares edges with 6 Tl, 2 Cu and 4 Pa, and corners with 6 Cu. Through its 6 Se, Cu shares edges with 6 Tl, 2 Cu and 4 Pa, and corners with 6 Tl. Through its 6 Se, Pa shares edges with 6 Tl, 4 Cu and 2 Pa, and corners with 6 Tl.", "No moments survive from a start with parallel spins.", "The band gap is direct, at the zone-boundary point k = (0.5, 0.5, −0.5). The conduction bands are as low at a point near k = (0.5, 0.42, −0.5), to within 0.01 eV. Here k is in the reciprocal axes of the conventional cell.", "With spin–orbit coupling it has no gap, as the valence and conduction bands touch."]}, "run_times": {"relaxation_and_ground_state": ["The learned potential PET-MAD, first guess at the structure, which DFT may not use (8 atoms): 13 s on 4 vCPUs (AMD EPYC).", "r²SCAN+rVV10 single point, 5 runs (8 atoms): from 9 s (60 k-points, light settings) to 16 s (50 k-points, spin-polarised) on 4 vCPUs (Intel Xeon), summing to 65 s.", "r²SCAN+rVV10 single point, 2 runs (8 atoms, 256 k-points): 10 to 14 s each on 16 vCPUs (Intel Xeon).", "r²SCAN+rVV10 relaxation, 2 runs (8 atoms): 14 s (96 k-points, 8 steps) and 18 s (180 k-points, 5 steps) on 16 vCPUs (Intel Xeon).", "r²SCAN+rVV10 relaxation, 2 runs (8 atoms, 50 k-points): 16 s (4 steps) and 21 s (5 steps) on 4 vCPUs (Intel Xeon).", "r²SCAN+rVV10 single point with band energies (8 atoms, 120 k-points, bands at 185 k-points): 15 s on 16 vCPUs (Intel Xeon).", "r²SCAN+rVV10 single point with band energies (8 atoms, 120 k-points, bands at 19 k-points): 16 s on 4 vCPUs (Intel Xeon).", "r²SCAN+rVV10+SOC single point with band energies (8 atoms, 60 k-points, bands at 14 k-points): 13 s on 16 vCPUs (Intel Xeon).", "r²SCAN+rVV10+SOC single point with density of states (8 atoms, 96 k-points, 768-point k-mesh for the density of states): 2.9 min on 16 vCPUs (Intel Xeon).", "Together these used 78 vCPU-minutes."]}}